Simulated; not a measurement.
{"formula": "PbTiO3", "space_group": "P4mm", "property": "vacancy", "of": {"defect": "Ti vacancy", "ends_as": "Pb on Ti's site beside a vacancy of Pb", "charge": 0}, "method": {"name": "r²SCAN supercell, relaxed in a fixed cell", "program": "dft", "known_error": "In 25 pure metals the vacancy's energy was 0.3 eV from the measured one on average and up to 1.1 eV off, and five vacancies other than O's in compounds with a gap were 0.2 to 1.1 eV too low; no alloy or metallic compound was checked, and of magnetic compounds only two oxides, whose O vacancies were 0.3 and 0.9 eV too high."}, "notes": ["Those differ slightly, which adds to the error of any difference between the runs, and can by itself fail a check.", "It is in a supercell of 80 atoms that repeats every 10.9 Å.", "In the compound the chemical potential of Ti is at most its element's, and wherever it is lower, the vacancy costs less by as much.", "Only the neutral defect was calculated, though in a crystal with a gap a charged one may cost less.", "The values leave out spin–orbit coupling.", "The remaining notes are on the crystal's structure and ground state.", "The gap in r²SCAN is typically 20 to 30% too narrow, by our tests."], "caution": "Some of these results are doubtful; see the notes after them.", "structure": {"cell": {"a": 3.842, "c": 4.486}, "sites": [["Pb", "1a", 0, 0, 0], ["Ti", "1b", 0.5, 0.5, 0.4515], ["O", "1b", 0.5, 0.5, 0.8397], ["O", "2c", 0.5, 0, 0.3486]], "relaxed_in": "r²SCAN", "starting_structure": "a measured one from the Crystallography Open Database"}, "values": {"formation_energy_with_its_atom_put_in_its_element_eV": 11.98, "the_same_with_no_atom_moved_eV": 16.36, "element_as": "ω-Ti (space group P6/mmm, lower in r²SCAN than its usual form)", "change_of_net_moment_muB": null}, "ground_state": {"method": "r²SCAN", "program": "dft", "energy_above_hull_meV_per_atom": 0, "magnetic_order": "none"}, "notes_on_the_results": {"notes": ["In the unrelaxed cell, electrons or holes crowd the bands, for which our own rough estimate has taken 0.11 eV off. Without such corrections, relaxing gains 3.92 eV.", "Relaxing moves the nearest atoms: 5 O by 0.09 to 0.40 Å outwards. One Pb atom moves into the empty site and leaves its own, so the defect is an antisite beside a vacancy of Pb. The distances that shorten by 0.4 Å or more, to under 3.6 Å, are 1 O–Pb from 2.81 to 2.03 Å, 2 O–Pb from 3.50 to 2.11 Å, 2 O–Pb from 5.20 to 2.14 Å, 1 O–Ti from 2.74 to 2.34 Å, 1 Pb–Pb from 4.49 to 3.49 Å, 2 Pb–Pb from 5.91 to 3.52 Å and 2 more, which may include new bonds.", "The crystal's gap in r²SCAN is 2.15 eV, and the vacancy leaves 2.0 holes in the valence band or near it. Further empty levels lie down to about 0.2 eV under the conduction band. Electrons or holes crowd the band of so small a cell, and an estimate of that, 0.62 eV, has been taken off the energy. Even so, the vacancy's energy can lie 0.5 eV from a lone one's. With those carriers in the bands, its moment is unsure.", "Many real oxides, nitrides and halides trap a hole on one or two anions beside a cation's vacancy, and a functional without exact exchange tends to spread it. So such a vacancy's empty levels may lie much deeper in the gap, and nothing here shows that it is a shallow acceptor.", "A learned potential (PET-OMat) gave DFT its first guess. It also pushed the atoms around this vacancy to look for other minima, and the lowest that it reached in that way led DFT to a higher form. Five further starting structures for DFT had a new bond or two between the vacancy's anions. Those gave no clearly lower form. The potential also relaxed nearby atoms of other elements into the empty site. Only its lowest result was a further starting structure for DFT, with one Pb moved in from 3.7 Å away. That led to the lowest form. No run began with a new bond between the anions around the site that the Pb left, which might lower the form with the moved Pb. A form with the site still empty could persist behind a barrier, which wasn't calculated. Such a search can miss a still lower form. Also relaxed: the same site from a pushed guess, 0.79 eV higher (its largest move is O's 1.14 Å and its shortest new contact is O–O at 1.22 Å); the same site from the undistorted crystal, 1.44 eV higher (its largest move is O's 0.55 Å and its shortest new contact is O–Ti at 2.19 Å); the same site from a starting structure with bonded anions, 2.08 eV higher (its largest move is O's 0.90 Å and its shortest new contact is O–O at 1.21 Å); the same site from a starting structure with bonded anions, 2.79 eV higher; the same site from a starting structure with bonded anions, 2.87 eV higher; the same site from a starting structure with bonded anions, 4.80 eV higher. Part of that comparison is only on the relaxation's coarser k-points.", "The remaining notes are on the crystal's structure and ground state.", "Its cell's c ends 8% longer than in the measured structure from which it began, which is beyond the usual error."]}, "run_times": {"this_property": ["The learned potential PET-OMat, relaxations of a supercell with a vacancy (79 atoms, 1 defect position): 86 s on 16 vCPUs (Intel Xeon).", "r²SCAN relaxation in a fixed cell, 12 runs (79 atoms, 2×2×2 k-mesh): from 43 s (9 steps) to 2.9 min (spin-polarised, 14 steps) on 16 vCPUs (AMD EPYC), summing to 18 min.", "r²SCAN relaxation in a fixed cell, 2 runs (2×2×2 k-mesh, 6 steps): 2.3 min (79 atoms) and 6.0 min (80 atoms) on 4 vCPUs (Intel Xeon).", "r²SCAN single point, 20 runs (79 atoms, spin-polarised): from 32 s to 2.0 min (both of those: 2×2×2 k-mesh) on 16 vCPUs (AMD EPYC), summing to 19 min.", "r²SCAN single point, 7 runs: from 3 s (5 atoms, 128 k-points) to 5.1 min (79 atoms, 2×2×2 k-mesh, spin-polarised) on 4 vCPUs (Intel Xeon), summing to 16 min.", "r²SCAN single point, 2 runs (79 atoms, 2×2×2 k-mesh, spin-polarised): 96 s to 1.8 min each on 16 vCPUs (AMD EPYC).", "Together these used 13 vCPU-hours.", "Its runs, timed or not, include those on the perfect crystal, but not any shared ones behind its element's energy.", "Besides those, the learned potential PET-OMat, relaxations with an atom of another element moved into the empty site: 8 min on 16 vCPUs (Intel Xeon), for 64 vacancies at once."]}}